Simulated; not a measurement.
{"formula": "Ni7Ir", "space_group": "Fm-3m", "property": "Mössbauer parameters", "of": {"nucleus": "193Ir"}, "method": {"name": "r²SCAN", "program": "dft", "known_error": "In our tests its isomer shifts missed 7 measured ones by 0.12 mm/s on average, of a range of 2.5, but none was in an alloy."}, "notes": ["The parameters are for atoms at rest. They are calculated with harder PAW data than usual. Velocities are for the γ ray of 73 keV.", "The hyperfine field rests on the calculated magnetic order, leaves out its orbital and dipolar parts, which can be as large, and isn't given as a value. It has hardly been tested at this nucleus, and may be several times off.", "The isomer shift is against Ir metal, from the density at the nucleus by a straight line that is fitted to the measured shifts of 7 sites. So few sites make the known error itself unsure, and five of them are complex ions, which we calculated in salts of our own choice.", "The line was fitted to shifts from −2.26 to +0.26 mm/s, so one outside that range may be further off.", "The values leave out spin–orbit coupling.", "The remaining notes are on the crystal's structure and ground state.", "r²SCAN can give a metal moments that are too large, or that the real one lacks, and can choose the wrong order."], "values": {"sites": {"Ir": {"isomer_shift_mm_per_s": 1.18, "quadrupole_splitting_mm_per_s": 0, "contact_hyperfine_field_T": null}}}, "structure": {"cell": {"a": 7.093}, "sites": [["Ni", "4a", 0, 0, 0], ["Ni", "24d", 0, 0.25, 0.25], ["Ir", "4b", 0.5, 0.5, 0.5]], "relaxed_in": "r²SCAN", "starting_structure": "a calculated one from the Alexandria database"}, "ground_state": {"method": "r²SCAN", "program": "dft", "energy_above_hull_meV_per_atom": 16, "magnetic_order": "ferromagnetic"}, "notes_on_the_results": {"notes": ["At Ir the calculation gives a contact hyperfine field of −59.1 T, counted as positive along the crystal's net spin moment.", "By Löwdin's projections, Ir's d orbitals hold 8.14 electrons. These counts move charge from anions to cations, so they compare only between sites with like neighbours, and to about 0.03 electron."]}, "run_times": {"this_property": ["r²SCAN single point with electric field gradients (8 atoms, 16×16×16 k-mesh, spin-polarised, 800 eV cutoff): 53 s on 16 vCPUs (AMD EPYC).", "r²SCAN single point with electric field gradients (8 atoms, 13×13×13 k-mesh, spin-polarised, 800 eV cutoff): 81 s on 4 vCPUs (AMD EPYC).", "r²SCAN single point (8 atoms, 1,024 k-points, spin-polarised): 31 s on 4 vCPUs (AMD EPYC).", "Together these used 22 vCPU-minutes."]}}